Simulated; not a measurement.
{"formula": "Rh6Sn3B2Bi2", "space_group": "P-62m", "property": "relaxed structure and formation energy", "method": {"name": "r²SCAN", "program": "dft", "known_error": "On alloys and other crystals with few anions or none in our tests, it missed measured formation enthalpies by 0.05 eV per atom and volumes by 1.5% on average. Its competing phases and elements may have used any of our builds. Put on one zero, their energies agreed within 0.13 meV per atom in nine of ten, but about one magnetic run in fifty ended in another state."}, "notes": ["A learned potential took the relaxation's first steps, and DFT finished it. No distortion of lower symmetry was looked for, except any that an order of spins or orbitals brings, so the crystal may be unstable against one.", "The values with spin–orbit coupling rest on a further run, with no atom moved. All the others leave it out. In our tests on four compounds of Pb, formation energies lay 0.12 eV per atom below measured enthalpies on average without the coupling, and 0.03 below with it.", "The hull is built from a list of measured and predicted phases of these elements, in the same method. Most of those were relaxed by a learned potential and then loosely by DFT, which in a few left the potential's cell as it was.", "In our tests the cohesive energies of 22 transition metals missed by 0.4 eV per atom on average, and a compound carries its elements' errors in proportion.", "Without spin–orbit coupling, which lowers free atoms of Tl, Pb, Bi and Po, the cohesive energy is too high.", "The states at the Fermi level are averaged over about 0.1 eV.", "A label such as B1 counts that element's sites, in the structure's order.", "Our list of phases has no other structure of this formula, so none was compared.", "r²SCAN puts grey tin, the reference for Sn, about 0.1 eV per atom too far below white tin, the metal (against the real difference in Mehl et al., arXiv:2010.07168). So a metal's formation energy can be about 0.1 eV too high for each Sn atom, as our fit to measured intermetallics also finds, with a wide scatter. That changes its energy above the hull only where elemental Sn is a competing phase."], "structure": {"cell": {"a": 6.695, "c": 5.643}, "sites": [["Rh", "6i", 0.2469, 0, 0.2507], ["Sn", "3f", 0.5985, 0, 0], ["B", "1a", 0, 0, 0], ["B", "1b", 0, 0, 0.5], ["Bi", "2d", "1/3", "2/3", 0.5]], "relaxed_in": "r²SCAN", "before_relaxation": {"source": "a calculated one, made by putting other elements into a structure from the Materials Project or the Crystallography Open Database and relaxing it with the learned potential PET-OMat", "space_group": "P-62m", "cell": {"a": 6.765, "c": 5.676}, "sites": [["Rh", "6i", 0.2438, 0, 0.2505], ["Sn", "3f", 0.5961, 0, 0], ["B", "1a", 0, 0, 0], ["B", "1b", 0, 0, 0.5], ["Bi", "2d", "1/3", "2/3", 0.5]]}}, "values": {"formation_energy_eV_per_atom": -0.386, "energy_above_hull_meV_per_atom": 34, "cohesive_energy_eV_per_atom": 4.95, "band_gap_eV": 0.0, "states_at_fermi_level_per_eV_per_atom": 0.4, "unenhanced_sommerfeld_coefficient_mJ_per_K2_per_mol_of_atoms": 0.94, "density_g_per_cm3": 10.71, "volume_Å3_per_atom": 16.85, "magnetic_order": "none", "formation_energy_with_spin_orbit_eV_per_atom": -0.36, "band_gap_with_spin_orbit_eV": 0.0, "states_at_fermi_level_with_spin_orbit_per_eV_per_atom": 0.38, "dimensions_of_bonding": 3, "is_polar": false, "nearest_neighbours_Å": {"Rh–B": 2.17, "Sn–B": 2.69, "Rh–Bi": 2.93}, "neighbours": {"Rh": "2 B at 2.17 and 2.18 Å (81° apart), 3 Sn (2 at 2.74 and 1 at 2.75 Å), 4 Rh (1 at 2.81, 1 at 2.83 and 2 at 2.86 Å) and 2 Bi at 2.93 Å", "Sn": "1 B at 2.69 Å, 6 Rh (4 at 2.74 and 2 at 2.75 Å) and 4 Bi at 3.48 Å", "B1": "6 Rh at 2.18 Å and 3 Sn at 2.69 Å", "B2": "6 Rh at 2.17 Å [BRh₆ trigonal prism]", "Bi": "6 Rh at 2.93 Å and 6 Sn at 3.48 Å"}, "shortest_distances_of_other_pairs_Å": {"Sn–Sn": 3.54, "Bi–Bi": 3.87}, "lowest_mixture_of_other_formulas": [{"formula": "Rh6Sn4B", "space_group": "P6_3/mmc", "share_of_atoms": 0.439, "formation_energy_eV_per_atom": -0.507, "structure_is_from": "the Materials Project"}, {"formula": "RhBi3", "space_group": "Im-3", "share_of_atoms": 0.205, "formation_energy_eV_per_atom": -0.176, "structure_is_by_analogy": true}, {"formula": "Rh6Sn5B2", "space_group": "P-62m", "share_of_atoms": 0.185, "formation_energy_eV_per_atom": -0.47, "structure_is_from": "the Materials Project"}, {"formula": "RhB", "space_group": "P6_3/mmc", "share_of_atoms": 0.171, "formation_energy_eV_per_atom": -0.435, "structure_is_from": "the Materials Project"}], "energy_above_that_mixture_meV_per_atom": 34}, "notes_on_the_results": {"notes": ["The formation energy is relative to fcc Rh, grey Sn, α-rhombohedral B and rhombohedral Bi.", "No lower state came from starting with parallel spins."]}, "run_times": {"relaxation_and_ground_state": ["The learned potential PET-MAD, first guess at the structure, which DFT may not use (13 atoms): 12 s on 4 vCPUs (AMD EPYC).", "r²SCAN single point, 5 runs (13 atoms): from 14 s (189 k-points, light settings) to 30 s (576 k-points) on 4 vCPUs (AMD EPYC), summing to 1.8 min.", "r²SCAN relaxation (13 atoms, 252 k-points, 4 steps): 13 s on 16 vCPUs (AMD EPYC).", "r²SCAN single point with band energies (13 atoms, 252 k-points, bands at 106 k-points): 16 s on 16 vCPUs (AMD EPYC).", "r²SCAN single point with density of states (13 atoms, 5×5×5 k-mesh, 10×10×10 k-mesh for the density of states): 11 s on 16 vCPUs (AMD EPYC).", "r²SCAN+SOC single point with density of states (13 atoms, 5×5×5 k-mesh, 10×10×10 k-mesh for the density of states): 35 s on 16 vCPUs (AMD EPYC).", "Together these used 28 vCPU-minutes."]}}